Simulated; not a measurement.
{"material": "amorphous In₈₆Zn₈Al₆ oxide", "family": "amorphous oxide semiconductors", "design": {"base": "In", "second": "Zn", "second_percent": 8, "third": "Al", "third_percent": 6, "fourth": null, "fourth_percent": 0}, "nominal_atomic_percent": {"Al": 2.44, "In": 34.96, "O": 59.35, "Zn": 3.25}, "method": "The learned potential PET-MAD-S 1.6 cooled 6 melts of about 100 atoms (starting temperature 3100 to 3400 K) at 68 to 230 K/ps, with its pressure corrected to DFT's, to 45% of their starting temperature, and then to 300 K in a few ps. r²SCAN+rVV10 then relaxed each glass's atoms and volume at 0 K. Springs kept the hot anions from pairing. So fast a quench leaves more disorder than a real glass has, and the composition may really crystallise or unmix. VASP then calculated the cells in r²SCAN+rVV10 at one k-point, without spin. A cell counts as relaxed if no force is over 0.15 eV/Å. A learned potential proposes how the ions follow a strain or a field, and directions in which it slides are pinned. That can leave one cell's modulus a fifth too high. The moduli are Voigt's averages, an upper bound. Neighbours are counted within 1.32 times the cation's usual distance to its three nearest anions, and their means are over the cations. The mean bond length averages each kind of bond's median. The formation energy is from the elements' crystals and molecules, whose runs had their own cutoff and k-meshes, with no correction. The electrons' responses are plain r²SCAN's. ε∞ is from our DFT code, by perturbation theory on a 3×3×3 mesh, with the cells as VASP had relaxed them. The ions' part of κ is VASP's, with Born charges from a finite field at one k-point. The spectrum is VASP's, of independent electrons on a 3×3×3 mesh, with the empty bands raised by HSE06's shift. Tauc's line is fitted where α is 30,000 to 200,000 per cm, and no gap is given where it ends well below the cells' lowest transitions. The index is at 633 nm, from our DFT code's ε∞, with that spectrum's dispersion.", "check_against_measurements": {"summary": "Against measurements on dense films and bulk glasses of oxides and oxynitrides, this method's mean error, and its root-mean-square error in a change, were: density 1% low and 5% (45 cases); Young's modulus 18% low and 21% (29 cases); index 1% high and 3% (34 cases); dielectric constant κ 3% low and 37% (76 cases); Tauc gap 13% low and 23% (31 cases, and 1 with no value). Over amorphous materials of all sorts, they were 1% high and 2% for 50 bond lengths, and 1% high and 13% for 53 coordination numbers. No formation energy or thermal conductivity was compared. Those cases had ε∞ from VASP's finite field at one k-point, so the index and κ with our DFT code's ε∞ haven't been compared with measurements.", "properties": {"density": {"bar": "met", "least_change_taken_as_resolved": "12%"}, "Young's modulus": {"bar": "missed, with an error in a change of 21% (23% among films), against a bar of 11% and 64% for predicting no change", "least_change_taken_as_resolved": "26%"}, "refractive index": {"bar": "missed, with an error in a change of 4.1% among films, against a bar of 3.5% and 19% for predicting no change", "least_change_taken_as_resolved": "7%"}, "dielectric constant κ": {"bar": "missed, with an error in a change of 37% (45% among films), against a bar of 15% and 90% for predicting no change", "least_change_taken_as_resolved": "57%"}, "mean bond length": {"bar": "missed, with an error in a change of 2.7% among films, against a bar of 2% and 22% for predicting no change", "least_change_taken_as_resolved": "4%"}, "mean coordination number": {"bar": "missed, with an error in a change of 13% (15% among films), against a bar of 10% and 69% for predicting no change", "least_change_taken_as_resolved": "17%"}}}, "density_g_per_cm3": {"mean": 6.681, "standard_error": 0.044, "cells": 6}, "youngs_modulus_gpa": {"mean": 113.062, "standard_error": 4.972, "cells": 6}, "refractive_index": {"mean": 2.172, "standard_error": 0.005, "cells": 4}, "static_dielectric_constant": {"mean": 15.907, "standard_error": 0.601, "cells": 4}, "mean_coordination": {"mean": 5.518, "standard_error": 0.039, "cells": 6}, "mean_bond_length_angstrom": {"mean": 2.135, "standard_error": 0.003, "cells": 6}, "formation_energy_ev_per_atom": {"mean": -1.854, "standard_error": 0.014, "cells": 6}, "reuss_lower_bound_on_youngs_modulus_gpa": 101.621, "neighbours": {"Al": {"O": {"number": 4.533, "median_distance_angstrom": 1.806}}, "In": {"O": {"number": 5.673, "median_distance_angstrom": 2.162}}, "O": {"Al": {"number": 0.19, "median_distance_angstrom": 1.806}, "In": {"number": 3.344, "median_distance_angstrom": 2.162}, "Zn": {"number": 0.243, "median_distance_angstrom": 2.027}}, "Zn": {"O": {"number": 4.579, "median_distance_angstrom": 2.027}}}, "notes_on_the_results": {"remarks": ["3 of the 6 melts showed Bragg peaks at first, and ended amorphous only when cooled again, faster.", "HSE06's highest filled and lowest empty levels at Γ, which may be a defect's, lie 2.34, 2.32, 2.16, 2.13 eV apart in the cells. It puts the six levels on each side of the gap 1.08 eV further apart, on average, than r²SCAN does.", "No Tauc gap is given, since the fitted line ends below the cells' lowest transitions.", "The cells' own indices are 2.162, 2.177, 2.167, 2.184, and those cells' mean density is 6.659 g/cm³."]}, "run_times": ["r²SCAN response to a field in our DFT code, 4 runs (98 to 101 atoms): 28 to 33 s each on one H100."]}